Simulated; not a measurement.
{"series": "on hydroxylated anatase TiO₂(001), with 4.7 terminal OH per nm²: Ti(NMe₂)₄ loses one NMe₂ after another, the first as it arrives from the gas", "what_changes": "the number of ligands already lost", "about": "These values are gathered from the members' own records, and the series may have further members that aren't given here. A pair of members is compared in the methods that have both. The methods disagree on it if two put it in opposite orders, each by more than any stated margin, and it's otherwise too close to tell if one is within that margin. Signs are counted likewise. A percentage is null where the mean size is within the margin. Agreement between methods doesn't show that they're right.", "quantities": [{"quantity": "the largest rise on the whole way from the reactants to the products, any desorption included, in eV", "methods_and_checks": ["Plane-wave PAW DFT on slabs in the DFT code, with no zero-point terms. A learned potential proposed the structures, r²SCAN+rVV10 converged them, and any other method is a single point on those. This sort of step missed our check against measurements. Against 4 measured apparent activation energies, of silanes with silica's OH and of water with Al–CH₃, with zero-point terms added, r²SCAN+rVV10 was off by 0.27 eV on average (31% of their mean size), and too low in 2. On the same structures the error was 0.26 eV (30%) in HSE06-D3(BJ), 0.28 eV (33%) in rev-vdW-DF2, 0.48 eV (56%) in RPBE. Of 5 differences over 0.3 eV between those cases, r²SCAN+rVV10 had the right sign in 3, and was off by 0.45 eV (55%) on average. One reference was measured in supercritical CO₂, and one is our slope through two measured rates. No barrier of a metal precursor, or on a nitride, was checked. As a rough test of energies, one molecule's ligand exchanges in r²SCAN+rVV10 released this share of a whole cycle's measured heat, which includes the film's condensation: 72% for Al₂O₃. RPBE has no dispersion term, so can put a state that dispersion binds, as it does a large adsorbed molecule, far too high. The methods' agreement is therefore also counted without it."], "members": [{"member": "0", "note": "No saddle was found.", "r²SCAN+rVV10": 0.69, "HSE06-D3(BJ)": 0.54, "rev-vdW-DF2": 0.57, "RPBE": 0.01}, {"member": "1", "note": "Its own record lists a doubt. Its step draws two distant sites together, and its energies may be far lower at a closer pair. It counts from a metastable form of the surface, which other members may not.", "r²SCAN+rVV10": 0.34, "HSE06-D3(BJ)": 0.23, "rev-vdW-DF2": 0.25, "RPBE": 0.12}, {"member": "2", "note": "Other bonds changed too, so its value isn't this step's."}], "agreement": {"margin": 0.03, "all methods but RPBE": {"on_each_member's_sign": {"agree": 2, "disagree": 0}, "on_each_pair's_order": {"agree": 1, "disagree": 0}}, "all methods": {"on_each_member's_sign": {"agree": 1, "disagree": 0, "too_close_to_tell": 1}, "on_each_pair's_order": {"agree": 0, "disagree": 1}}, "HSE06-D3(BJ) against r²SCAN+rVV10": {"on_each_member's_sign": {"agree": 2, "disagree": 0}, "on_each_pair's_order": {"agree": 1, "disagree": 0}, "mean_difference": -0.13, "mean_absolute_difference_as_percent_of_the_mean_size": 25.2, "mean_absolute_difference_in_changes_between_members_as_percent_of_their_mean_size": 11.4}, "rev-vdW-DF2 against r²SCAN+rVV10": {"on_each_member's_sign": {"agree": 2, "disagree": 0}, "on_each_pair's_order": {"agree": 1, "disagree": 0}, "mean_difference": -0.105, "mean_absolute_difference_as_percent_of_the_mean_size": 20.4, "mean_absolute_difference_in_changes_between_members_as_percent_of_their_mean_size": 8.6}, "RPBE against r²SCAN+rVV10": {"on_each_member's_sign": {"agree": 1, "disagree": 0, "too_close_to_tell": 1}, "on_each_pair's_order": {"agree": 0, "disagree": 1}, "mean_difference": -0.45, "mean_absolute_difference_as_percent_of_the_mean_size": 87.4, "mean_absolute_difference_in_changes_between_members_as_percent_of_their_mean_size": 131.4}}}, {"quantity": "the reaction energy, in eV", "methods_and_checks": ["Plane-wave PAW DFT on slabs in the DFT code, with no zero-point terms. A learned potential proposed the structures, r²SCAN+rVV10 converged them, and any other method is a single point on those. This sort of step missed our check against measurements. Against 4 measured apparent activation energies, of silanes with silica's OH and of water with Al–CH₃, with zero-point terms added, r²SCAN+rVV10 was off by 0.27 eV on average (31% of their mean size), and too low in 2. On the same structures the error was 0.26 eV (30%) in HSE06-D3(BJ), 0.28 eV (33%) in rev-vdW-DF2, 0.48 eV (56%) in RPBE. Of 5 differences over 0.3 eV between those cases, r²SCAN+rVV10 had the right sign in 3, and was off by 0.45 eV (55%) on average. One reference was measured in supercritical CO₂, and one is our slope through two measured rates. No barrier of a metal precursor, or on a nitride, was checked. As a rough test of energies, one molecule's ligand exchanges in r²SCAN+rVV10 released this share of a whole cycle's measured heat, which includes the film's condensation: 72% for Al₂O₃. RPBE has no dispersion term, so can put a state that dispersion binds, as it does a large adsorbed molecule, far too high. The methods' agreement is therefore also counted without it."], "members": [{"member": "0", "r²SCAN+rVV10": -1.63, "HSE06-D3(BJ)": -1.77, "rev-vdW-DF2": -1.48, "RPBE": -0.71}, {"member": "1", "note": "Its own record lists a doubt. Its step draws two distant sites together, and its energies may be far lower at a closer pair. It counts from a metastable form of the surface, which other members may not. In HSE06-D3(BJ), rev-vdW-DF2 and RPBE another of its products lies lower.", "r²SCAN+rVV10": -0.16, "HSE06-D3(BJ)": 0.09, "rev-vdW-DF2": 0.04, "RPBE": 0.28}, {"member": "2", "note": "Its own record lists a doubt. A ligand on its prepared surface had taken a further hydrogen.", "r²SCAN+rVV10": 0.62, "HSE06-D3(BJ)": 0.76, "rev-vdW-DF2": 0.67, "RPBE": 0.22, "ωB97M-V": 0.62}], "agreement": {"margin": 0.03, "all methods but RPBE": {"on_each_member's_sign": {"agree": 2, "disagree": 1}, "on_each_pair's_order": {"agree": 3, "disagree": 0}}, "all methods": {"on_each_member's_sign": {"agree": 2, "disagree": 1}, "on_each_pair's_order": {"agree": 2, "disagree": 1}}, "HSE06-D3(BJ) against r²SCAN+rVV10": {"on_each_member's_sign": {"agree": 2, "disagree": 1}, "on_each_pair's_order": {"agree": 3, "disagree": 0}, "mean_difference": 0.0833, "mean_absolute_difference_as_percent_of_the_mean_size": 22.0, "mean_absolute_difference_in_changes_between_members_as_percent_of_their_mean_size": 17.3}, "rev-vdW-DF2 against r²SCAN+rVV10": {"on_each_member's_sign": {"agree": 2, "disagree": 1}, "on_each_pair's_order": {"agree": 3, "disagree": 0}, "mean_difference": 0.133, "mean_absolute_difference_as_percent_of_the_mean_size": 16.6, "mean_absolute_difference_in_changes_between_members_as_percent_of_their_mean_size": 6.7}, "RPBE against r²SCAN+rVV10": {"on_each_member's_sign": {"agree": 2, "disagree": 1}, "on_each_pair's_order": {"agree": 2, "disagree": 1}, "mean_difference": 0.32, "mean_absolute_difference_as_percent_of_the_mean_size": 73.0, "mean_absolute_difference_in_changes_between_members_as_percent_of_their_mean_size": 58.7}}}]}